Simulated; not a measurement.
{"formula": "YSc2ZrSb2", "space_group": "I4mm", "property": "relaxed structure and formation energy", "method": {"name": "r²SCAN", "program": "dft", "known_error": "On compounds other than oxides and halides in our tests, it missed measured formation enthalpies by 0.06 eV per atom and volumes by 1.6% on average. Its competing phases and elements may have used any of our builds. Put on one zero, their energies agreed within 0.13 meV per atom in nine of ten, but about one magnetic run in fifty ended in another state."}, "notes": ["A learned potential took the relaxation's first steps, and DFT finished it. No distortion of lower symmetry was looked for, except any that an order of spins or orbitals brings, so the crystal may be unstable against one.", "The values with spin–orbit coupling rest on a further run, with no atom moved and the spins started along c. All the others leave it out.", "The hull is built from a list of measured and predicted phases of these elements, in the same method. Most of those were relaxed by a learned potential and then loosely by DFT, which in a few left the potential's cell as it was.", "In our tests the cohesive energies of 22 transition metals missed by 0.4 eV per atom on average, and a compound carries its elements' errors in proportion.", "The states at the Fermi level are averaged over about 0.1 eV.", "A label such as Sb1 counts that element's sites, in the structure's order.", "Our list of phases has no other structure of this formula, so none was compared."], "caution": "Some of these results are doubtful; see the notes after them.", "structure": {"cell": {"a": 4.228, "c": 16.202}, "sites": [["Y", "2a", 0, 0, 0], ["Sc", "4b", 0, 0.5, 0.184], ["Zr", "2a", 0, 0, 0.3579], ["Sb", "2a", 0, 0, 0.5487], ["Sb", "2a", 0, 0, 0.8138]], "relaxed_in": "r²SCAN", "before_relaxation": {"source": "a calculated one from the Open Quantum Materials Database", "space_group": "I4mm", "cell": {"a": 4.222, "c": 16.194}, "sites": [["Y", "2a", 0, 0, 0], ["Sc", "4b", 0, 0.5, 0.1829], ["Zr", "2a", 0, 0, 0.355], ["Sb", "2a", 0, 0, 0.5471], ["Sb", "2a", 0, 0, 0.8134]]}}, "values": {"formation_energy_eV_per_atom": -0.848, "energy_above_hull_meV_per_atom": 80, "cohesive_energy_eV_per_atom": 4.67, "band_gap_eV": 0.0, "states_at_fermi_level_per_eV_per_atom": 0.79, "unenhanced_sommerfeld_coefficient_mJ_per_K2_per_mol_of_atoms": 1.86, "density_g_per_cm3": 5.89, "volume_Å3_per_atom": 24.13, "magnetic_order": "ferromagnetic", "kind_of_order_is_decided_in_this_method": false, "net_moment_μB_per_formula_unit": 1.5, "formation_energy_with_spin_orbit_eV_per_atom": -0.847, "band_gap_with_spin_orbit_eV": 0.0, "states_at_fermi_level_with_spin_orbit_per_eV_per_atom": 0.79, "dimensions_of_bonding": 3, "is_polar": true, "nearest_neighbours_Å": {"Sc–Sb": 2.98, "Y–Sb": 3.02, "Zr–Sb": 3.07}, "neighbours": {"Y": "5 Sb (1 at 3.02 and 4 at 3.09 Å), 4 Sc at 3.65 Å and 4 Zr at 3.77 Å", "Sc": "4 Sb (2 at 2.98 and 2 at 3.04 Å), 4 Sc at 2.99 Å, 2 Zr at 3.52 Å and 2 Y at 3.65 Å", "Zr": "5 Sb (4 at 3.07 and 1 at 3.09 Å), 4 Sc at 3.52 Å and 4 Y at 3.77 Å", "Sb1": "4 Sc at 3.04 Å, 4 Y at 3.09 Å and 1 Zr at 3.09 Å", "Sb2": "4 Sc at 2.98 Å, 1 Y at 3.02 Å and 4 Zr at 3.07 Å"}, "lowest_mixture_of_other_formulas": [{"formula": "YScSb", "space_group": "P4/nmm", "share_of_atoms": 0.5, "formation_energy_eV_per_atom": -1.012, "structure_is_by_analogy": true}, {"formula": "ScZrSb", "space_group": "P4/nmm", "share_of_atoms": 0.5, "formation_energy_eV_per_atom": -0.843, "structure_is_from": "our own calculations"}], "energy_above_that_mixture_meV_per_atom": 80}, "notes_on_the_results": {"notes": ["The formation energy is relative to hcp Y (ferromagnetic in r²SCAN, unlike the real metal; the moments lower that metal by about 40 meV per Y atom), hcp Sc (ferromagnetic in r²SCAN, unlike the real metal; the moments lower that metal by about 40 meV per Sc atom), ω-Zr (lower in r²SCAN than its usual form) and rhombohedral Sb.", "The magnetic order is undecided, since the lowest states are too close to rank with confidence. DFT often gives a metal weak moments that the real one lacks, so this one's may not be real."]}, "run_times": {"relaxation_and_ground_state": ["The learned potential PET-MAD, first guess at the structure, which DFT may not use (6 atoms): 16 s on 4 vCPUs (AMD EPYC).", "r²SCAN single point, 6 runs: from 10 s (6 atoms, 243 k-points, light settings) to 42 s (6 atoms, 576 k-points, spin-polarised) on 4 vCPUs (Intel Xeon), summing to 2.5 min.", "r²SCAN single point, 6 runs (spin-polarised): from 14 s (12 atoms, 144 k-points, light settings) to 65 s (24 atoms, 72 k-points, light settings) on 16 vCPUs (AMD EPYC), summing to 2.9 min.", "r²SCAN relaxation, 5 runs (spin-polarised): from 7 s (6 atoms, 243 k-points, 5 steps) to 3.4 min (24 atoms, 80 k-points, 5 steps) on 16 vCPUs (AMD EPYC), summing to 8.0 min.", "r²SCAN single point, 2 runs (spin-polarised, light settings): 75 s (12 atoms, 144 k-points) and 84 s (6 atoms, 243 k-points) on 4 vCPUs (Intel Xeon).", "r²SCAN single point (24 atoms, 72 k-points, spin-polarised, light settings): 2.2 min on 16 vCPUs (AMD EPYC).", "r²SCAN single point with band energies (6 atoms, 576 k-points, bands at 157 k-points, spin-polarised): 16 s on 16 vCPUs (Intel Xeon).", "r²SCAN single point with density of states (6 atoms, 147 k-points, 1,176-point k-mesh for the density of states, spin-polarised): 45 s on 4 vCPUs (Intel Xeon).", "r²SCAN+SOC single point with density of states (6 atoms, 147 k-points, 1,176-point k-mesh for the density of states): 21 s on 16 vCPUs (AMD EPYC).", "Together these used 4.1 vCPU-hours."]}}